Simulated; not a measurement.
{"formula": "Cs2TlMoCl6", "space_group": "Fm-3m", "property": "orbital make-up of the electronic states", "method": {"name": "r²SCAN+U+rVV10 (U = 2.7 eV on Mo), with Löwdin's projections of the states", "program": "our DFT code", "known_error": "In our tests on eleven compounds of Cr to Ni, VASP's U, which acts on other orbitals than our DFT code's, gave the d states 1 to 9 points more of the valence edge, in one made the lowest empty state another band's, and moved the d states' centre up by up to 0.4 eV and the anion's p down by up to 0.6 in the five where those were compared, while another choice of orbitals often changes a share by 10 to 60% of itself."}, "notes": ["Our DFT code projects the states on free atoms' orbitals, made orthogonal by Löwdin's method, and our own script averages over energy, so counts and shares are approximate.", "A shell's centre is the mean energy of the middle 80% of its filled states, over all its element's atoms, and its marks are the means around their 10% and 90% points. Its count includes its share of the bonds, so a formally empty shell has one too.", "Energies are from the valence-band top, and states are counted down to −17 eV. A shell may have gaps between its marks, so its centre is a mean and needn't be a level. Weight in a distant band can pull a mark far out, and the centre too.", "The U lowers the filled states of the shell that it acts on and raises the empty ones, so these figures depend on its size.", "The shares of the highest filled and the lowest empty state are means over any states that are degenerate with them. Those within 0.3 eV can differ, since a flatter band nearby can outweigh that state.", "The rest of the states lies in shells that aren't named, such as most elements' outer s, or in no orbital, as between the atoms. Most metals' empty p shells aren't projected on, so their neighbours' counts and shares take in part of that weight.", "The empty d shell of Cs isn't projected on, so the other atoms' shares take in part of that weight.", "These states are calculated without spin–orbit coupling, which would split Cs 5p and Tl 6p.", "The remaining notes are on the crystal's structure and ground state.", "r²SCAN+U+rVV10 can choose the wrong magnetic order, or give one to a crystal that really has none."], "caution": "The crystal's structure or ground state is in some doubt; see the notes after the results.", "structure": {"cell": {"a": 10.876}, "sites": [["Cs", "8c", 0.25, 0.25, 0.25], ["Tl", "4a", 0, 0, 0], ["Mo", "4b", 0.5, 0.5, 0.5], ["Cl", "24e", 0.2735, 0, 0]], "relaxed_in": "r²SCAN+U+rVV10 (U = 2.7 eV on Mo)", "starting_structure": "a calculated one from the Alexandria database"}, "values": {"filled_shells": {"Cs 5p": {"electrons_per_atom": 6.0, "centre_eV": -6.94, "lower_mark_eV": -7.0, "upper_mark_eV": -6.9}, "Tl 6s": {"electrons_per_atom": 1.9, "centre_eV": -2.84, "lower_mark_eV": -5.1, "upper_mark_eV": -0.3}, "Tl 6p": {"electrons_per_atom": 0.9, "centre_eV": null, "lower_mark_eV": null, "upper_mark_eV": -1.6}, "Mo 4d": {"electrons_per_atom": 4.5, "centre_eV": -2.33, "lower_mark_eV": null, "upper_mark_eV": -0.1}, "Cl 3p": {"electrons_per_atom": 5.5, "centre_eV": -2.05, "lower_mark_eV": -3.7, "upper_mark_eV": -0.9}}, "shares_within_0.3_eV_of_the_valence_band_top_percent": {"Cl 3p": 48, "Mo 4d": 43, "Tl 6s": 6, "the rest": 3}, "shares_within_0.3_eV_of_the_conduction_band_bottom_percent": {"Mo 4d": 51, "Tl 6p": 19, "Cl 3p": 17, "Tl 6s": 1, "the rest": 12}, "shares_of_the_highest_filled_state_percent": {"Cl 3p": 55, "Tl 6s": 43, "the rest": 3}, "shares_of_the_lowest_empty_state_percent": {"Mo 4d": 53, "Tl 6p": 21, "Cl 3p": 14, "the rest": 12}}, "ground_state": {"method": "r²SCAN+U+rVV10", "program": "our DFT code", "energy_above_hull_meV_per_atom": 9, "magnetic_order": "antiferromagnetic"}, "notes_on_the_results": {"notes": ["Part of Tl 6p lies far down, among the s bands, which pull its lower mark down to −14.3 eV, and can pull its centre too, which comes out at −6.02 eV, so neither is given as a value.", "Part of Mo 4d lies far down, among the s bands, which pull its lower mark down to −6.0 eV, so that isn't given as a value.", "The highest energy at which Cs 5p holds most of the states is −6.88 eV, and the next band begins 1.45 eV above that.", "The remaining notes are on the crystal's structure and ground state.", "The gap in r²SCAN+U+rVV10 may be too narrow, but a U on Mo or W can also open a gap in a crystal that is really a metal."]}, "run_times": {"this_property": ["Our DFT code, r²SCAN+U+rVV10 single point with density of states (20 atoms, 4×4×4 k-mesh, 9×9×9 k-mesh for the density of states, spin-polarised): 83 s on 16 vCPUs (Intel Xeon)."]}}